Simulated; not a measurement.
{"series": "On surfaces of ZnF₂, Hacac hands one acac to a metal atom, and leaves with one of the surface's halogen atoms", "what_changes": "the face or the site", "about": "These values are gathered from the members' own records, and the series may have further members that aren't given here. A pair of members is compared in the methods that have both. The methods disagree on it if two put it in opposite orders, each by more than any stated margin, and it's otherwise too close to tell if one is within that margin. Signs are counted likewise. A percentage is null where the mean size is within the margin. Agreement between methods doesn't show that they're right.", "quantities": [{"quantity": "the barrier from the lowest earlier minimum on the surface to the saddle, in eV", "methods_and_checks": ["A model of a step in thermal atomic layer etching. Materials and reagents are varied systematically, so this pair needn't be a known or workable etch. A star marks what is bound to the surface. Each gas is the one written molecule, though some would condense or form dimers, as those of Al and Ga do strongly. Plane-wave PAW DFT on slabs in the DFT code, with no zero-point terms. A learned potential proposed the structures, r²SCAN+rVV10 converged them, and any other method is a single point on those. This sort missed our check against the temperatures at which chlorosilanes begin to exchange Cl for F on fluoride powders, which tests only an order. Over 14 cases, the path's highest point over the free reagent in r²SCAN+rVV10 put 16 of 22 like pairs (73%) in the measured order, where the mark was 75% and chance gives 50%. No other reagent or sort of surface was tested. Si(CH₃)₄, which doesn't react, lay above SiCl₄ on 5 of the 5 fluorides that have both values, where the mark was 5 of 6. No single step's measured barrier was found. RPBE has no dispersion term, so can put a state that dispersion binds, as it does a large adsorbed molecule, far too high. The methods' agreement is therefore also counted without it. A search with twice the effort and another seed led DFT to a highest saddle or a product over 0.1 eV lower in 8 of 28 repeated cases (by up to 1.19 eV), and to another sort of outcome in 3. On bare oxides alone, it found a lower one in 4 of 7. "], "members": [{"member": "ZnF₂(110)", "note": "F* + Hacac → acac* + HF. acac is acetylacetonate. H goes to a bridging F that isn't bonded to that Zn atom. In r²SCAN+rVV10 this path's own products lie 0.9 eV above the saddle. Its own record lists a doubt.", "r²SCAN+rVV10": 1.01, "HSE06-D3(BJ)": 0.97, "rev-vdW-DF2": 0.98, "RPBE": 0.96, "ωB97M-V": 0.95}, {"member": "ZnF₂(110) with one added ZnF₂ unit", "note": "F* + Hacac → acac* + HF. acac is acetylacetonate. H goes to a bridging F of the same Zn atom. In r²SCAN+rVV10 this path's own products lie 0.2 eV above the saddle. No path was converged up to one of its minima, so a higher saddle may lie there. Its own record lists a doubt.", "r²SCAN+rVV10": 0.7, "HSE06-D3(BJ)": 0.58, "rev-vdW-DF2": 0.55, "RPBE": 0.07, "ωB97M-V": 0.67}], "agreement": {"margin": 0.03, "all methods but RPBE": {"on_each_member's_sign": {"agree": 2, "disagree": 0}, "on_each_pair's_order": {"agree": 1, "disagree": 0}}, "all methods": {"on_each_member's_sign": {"agree": 2, "disagree": 0}, "on_each_pair's_order": {"agree": 1, "disagree": 0}}, "HSE06-D3(BJ) against r²SCAN+rVV10": {"on_each_member's_sign": {"agree": 2, "disagree": 0}, "on_each_pair's_order": {"agree": 1, "disagree": 0}, "mean_difference": -0.08, "mean_absolute_difference_as_percent_of_the_mean_size": 9.4, "mean_absolute_difference_in_changes_between_members_as_percent_of_their_mean_size": 25.8}, "rev-vdW-DF2 against r²SCAN+rVV10": {"on_each_member's_sign": {"agree": 2, "disagree": 0}, "on_each_pair's_order": {"agree": 1, "disagree": 0}, "mean_difference": -0.09, "mean_absolute_difference_as_percent_of_the_mean_size": 10.5, "mean_absolute_difference_in_changes_between_members_as_percent_of_their_mean_size": 38.7}, "ωB97M-V against r²SCAN+rVV10": {"on_each_member's_sign": {"agree": 2, "disagree": 0}, "on_each_pair's_order": {"agree": 1, "disagree": 0}, "mean_difference": -0.045, "mean_absolute_difference_as_percent_of_the_mean_size": 5.3, "mean_absolute_difference_in_changes_between_members_as_percent_of_their_mean_size": 9.7}, "RPBE against r²SCAN+rVV10": {"on_each_member's_sign": {"agree": 2, "disagree": 0}, "on_each_pair's_order": {"agree": 1, "disagree": 0}, "mean_difference": -0.34, "mean_absolute_difference_as_percent_of_the_mean_size": 39.8, "mean_absolute_difference_in_changes_between_members_as_percent_of_their_mean_size": 187.1}}}, {"quantity": "the saddle's energy from the gas, in eV", "methods_and_checks": ["A model of a step in thermal atomic layer etching. Materials and reagents are varied systematically, so this pair needn't be a known or workable etch. A star marks what is bound to the surface. Each gas is the one written molecule, though some would condense or form dimers, as those of Al and Ga do strongly. Plane-wave PAW DFT on slabs in the DFT code, with no zero-point terms. A learned potential proposed the structures, r²SCAN+rVV10 converged them, and any other method is a single point on those. This sort missed our check against the temperatures at which chlorosilanes begin to exchange Cl for F on fluoride powders, which tests only an order. Over 14 cases, the path's highest point over the free reagent in r²SCAN+rVV10 put 16 of 22 like pairs (73%) in the measured order, where the mark was 75% and chance gives 50%. No other reagent or sort of surface was tested. Si(CH₃)₄, which doesn't react, lay above SiCl₄ on 5 of the 5 fluorides that have both values, where the mark was 5 of 6. No single step's measured barrier was found. RPBE has no dispersion term, so can put a state that dispersion binds, as it does a large adsorbed molecule, far too high. The methods' agreement is therefore also counted without it. A search with twice the effort and another seed led DFT to a highest saddle or a product over 0.1 eV lower in 8 of 28 repeated cases (by up to 1.19 eV), and to another sort of outcome in 3. On bare oxides alone, it found a lower one in 4 of 7. "], "members": [{"member": "ZnF₂(110)", "note": "F* + Hacac → acac* + HF. acac is acetylacetonate. H goes to a bridging F that isn't bonded to that Zn atom. In r²SCAN+rVV10 this path's own products lie 0.9 eV above the saddle. Its own record lists a doubt.", "r²SCAN+rVV10": -0.84, "HSE06-D3(BJ)": -0.6, "rev-vdW-DF2": -0.48, "RPBE": 0.81, "ωB97M-V": -0.79}, {"member": "ZnF₂(110) with one added ZnF₂ unit", "note": "F* + Hacac → acac* + HF. acac is acetylacetonate. H goes to a bridging F of the same Zn atom. In r²SCAN+rVV10 this path's own products lie 0.2 eV above the saddle. No path was converged up to one of its minima, so a higher saddle may lie there. Its own record lists a doubt.", "r²SCAN+rVV10": -1.11, "HSE06-D3(BJ)": -1.05, "rev-vdW-DF2": -0.98, "RPBE": -0.36, "ωB97M-V": -1.13}], "agreement": {"margin": 0.03, "all methods but RPBE": {"on_each_member's_sign": {"agree": 2, "disagree": 0}, "on_each_pair's_order": {"agree": 1, "disagree": 0}}, "all methods": {"on_each_member's_sign": {"agree": 1, "disagree": 1}, "on_each_pair's_order": {"agree": 1, "disagree": 0}}, "HSE06-D3(BJ) against r²SCAN+rVV10": {"on_each_member's_sign": {"agree": 2, "disagree": 0}, "on_each_pair's_order": {"agree": 1, "disagree": 0}, "mean_difference": 0.15, "mean_absolute_difference_as_percent_of_the_mean_size": 15.4, "mean_absolute_difference_in_changes_between_members_as_percent_of_their_mean_size": 66.7}, "rev-vdW-DF2 against r²SCAN+rVV10": {"on_each_member's_sign": {"agree": 2, "disagree": 0}, "on_each_pair's_order": {"agree": 1, "disagree": 0}, "mean_difference": 0.245, "mean_absolute_difference_as_percent_of_the_mean_size": 25.1, "mean_absolute_difference_in_changes_between_members_as_percent_of_their_mean_size": 85.2}, "ωB97M-V against r²SCAN+rVV10": {"on_each_member's_sign": {"agree": 2, "disagree": 0}, "on_each_pair's_order": {"agree": 1, "disagree": 0}, "mean_difference": 0.015, "mean_absolute_difference_as_percent_of_the_mean_size": 3.6, "mean_absolute_difference_in_changes_between_members_as_percent_of_their_mean_size": 25.9}, "RPBE against r²SCAN+rVV10": {"on_each_member's_sign": {"agree": 1, "disagree": 1}, "on_each_pair's_order": {"agree": 1, "disagree": 0}, "mean_difference": 1.2, "mean_absolute_difference_as_percent_of_the_mean_size": 123.1, "mean_absolute_difference_in_changes_between_members_as_percent_of_their_mean_size": 333.3}}}, {"quantity": "the adsorption energy, in eV", "methods_and_checks": ["A model of a step in thermal atomic layer etching. Materials and reagents are varied systematically, so this pair needn't be a known or workable etch. A star marks what is bound to the surface. Each gas is the one written molecule, though some would condense or form dimers, as those of Al and Ga do strongly. Plane-wave PAW DFT on slabs in the DFT code, with no zero-point terms. A learned potential proposed the structures, r²SCAN+rVV10 converged them, and any other method is a single point on those. This sort missed our check against the temperatures at which chlorosilanes begin to exchange Cl for F on fluoride powders, which tests only an order. Over 14 cases, the path's highest point over the free reagent in r²SCAN+rVV10 put 16 of 22 like pairs (73%) in the measured order, where the mark was 75% and chance gives 50%. No other reagent or sort of surface was tested. Si(CH₃)₄, which doesn't react, lay above SiCl₄ on 5 of the 5 fluorides that have both values, where the mark was 5 of 6. No single step's measured barrier was found. RPBE has no dispersion term, so can put a state that dispersion binds, as it does a large adsorbed molecule, far too high. The methods' agreement is therefore also counted without it. A search with twice the effort and another seed led DFT to a highest saddle or a product over 0.1 eV lower in 8 of 28 repeated cases (by up to 1.19 eV), and to another sort of outcome in 3. On bare oxides alone, it found a lower one in 4 of 7. "], "members": [{"member": "ZnF₂(110)", "note": "F* + Hacac → acac* + HF. acac is acetylacetonate. Its own record lists a doubt.", "r²SCAN+rVV10": -1.86, "HSE06-D3(BJ)": -1.57, "rev-vdW-DF2": -1.46, "RPBE": -0.14, "ωB97M-V": -1.74}, {"member": "ZnF₂(110) with one added ZnF₂ unit", "note": "F* + Hacac → acac* + HF. acac is acetylacetonate. Its own record lists a doubt.", "r²SCAN+rVV10": -1.81, "HSE06-D3(BJ)": -1.63, "rev-vdW-DF2": -1.53, "RPBE": -0.42, "ωB97M-V": -1.8}], "agreement": {"margin": 0.03, "all methods but RPBE": {"on_each_member's_sign": {"agree": 2, "disagree": 0}, "on_each_pair's_order": {"agree": 0, "disagree": 1}}, "all methods": {"on_each_member's_sign": {"agree": 2, "disagree": 0}, "on_each_pair's_order": {"agree": 0, "disagree": 1}}, "HSE06-D3(BJ) against r²SCAN+rVV10": {"on_each_member's_sign": {"agree": 2, "disagree": 0}, "on_each_pair's_order": {"agree": 0, "disagree": 1}, "mean_difference": 0.235, "mean_absolute_difference_as_percent_of_the_mean_size": 12.8, "mean_absolute_difference_in_changes_between_members_as_percent_of_their_mean_size": 220.0}, "rev-vdW-DF2 against r²SCAN+rVV10": {"on_each_member's_sign": {"agree": 2, "disagree": 0}, "on_each_pair's_order": {"agree": 0, "disagree": 1}, "mean_difference": 0.34, "mean_absolute_difference_as_percent_of_the_mean_size": 18.5, "mean_absolute_difference_in_changes_between_members_as_percent_of_their_mean_size": 240.0}, "ωB97M-V against r²SCAN+rVV10": {"on_each_member's_sign": {"agree": 2, "disagree": 0}, "on_each_pair's_order": {"agree": 0, "disagree": 1}, "mean_difference": 0.065, "mean_absolute_difference_as_percent_of_the_mean_size": 3.5, "mean_absolute_difference_in_changes_between_members_as_percent_of_their_mean_size": 220.0}, "RPBE against r²SCAN+rVV10": {"on_each_member's_sign": {"agree": 2, "disagree": 0}, "on_each_pair's_order": {"agree": 0, "disagree": 1}, "mean_difference": 1.56, "mean_absolute_difference_as_percent_of_the_mean_size": 84.7, "mean_absolute_difference_in_changes_between_members_as_percent_of_their_mean_size": 660.0}}}, {"quantity": "the reaction energy, in eV", "methods_and_checks": ["A model of a step in thermal atomic layer etching. Materials and reagents are varied systematically, so this pair needn't be a known or workable etch. A star marks what is bound to the surface. Each gas is the one written molecule, though some would condense or form dimers, as those of Al and Ga do strongly. Plane-wave PAW DFT on slabs in the DFT code, with no zero-point terms. A learned potential proposed the structures, r²SCAN+rVV10 converged them, and any other method is a single point on those. This sort missed our check against the temperatures at which chlorosilanes begin to exchange Cl for F on fluoride powders, which tests only an order. Over 14 cases, the path's highest point over the free reagent in r²SCAN+rVV10 put 16 of 22 like pairs (73%) in the measured order, where the mark was 75% and chance gives 50%. No other reagent or sort of surface was tested. Si(CH₃)₄, which doesn't react, lay above SiCl₄ on 5 of the 5 fluorides that have both values, where the mark was 5 of 6. No single step's measured barrier was found. RPBE has no dispersion term, so can put a state that dispersion binds, as it does a large adsorbed molecule, far too high. The methods' agreement is therefore also counted without it. A search with twice the effort and another seed led DFT to a highest saddle or a product over 0.1 eV lower in 8 of 28 repeated cases (by up to 1.19 eV), and to another sort of outcome in 3. On bare oxides alone, it found a lower one in 4 of 7. "], "members": [{"member": "ZnF₂(110)", "note": "F* + Hacac → acac* + HF. acac is acetylacetonate. The surface after is in the lowest form that was found with the ligand on that atom, and not the path's own. Its own record lists a doubt.", "r²SCAN+rVV10": -0.44, "rev-vdW-DF2": -0.25, "RPBE": 0.48, "HSE06-D3(BJ)": -0.43, "ωB97M-V": -0.49}, {"member": "ZnF₂(110) with one added ZnF₂ unit", "note": "F* + Hacac → acac* + HF. acac is acetylacetonate. Its own record lists a doubt.", "r²SCAN+rVV10": -0.94, "HSE06-D3(BJ)": -0.94, "rev-vdW-DF2": -0.83, "RPBE": -0.22, "ωB97M-V": -0.97}], "agreement": {"margin": 0.03, "all methods but RPBE": {"on_each_member's_sign": {"agree": 2, "disagree": 0}, "on_each_pair's_order": {"agree": 1, "disagree": 0}}, "all methods": {"on_each_member's_sign": {"agree": 1, "disagree": 1}, "on_each_pair's_order": {"agree": 1, "disagree": 0}}, "rev-vdW-DF2 against r²SCAN+rVV10": {"on_each_member's_sign": {"agree": 2, "disagree": 0}, "on_each_pair's_order": {"agree": 1, "disagree": 0}, "mean_difference": 0.15, "mean_absolute_difference_as_percent_of_the_mean_size": 21.7, "mean_absolute_difference_in_changes_between_members_as_percent_of_their_mean_size": 16.0}, "HSE06-D3(BJ) against r²SCAN+rVV10": {"on_each_member's_sign": {"agree": 2, "disagree": 0}, "on_each_pair's_order": {"agree": 1, "disagree": 0}, "mean_difference": 0.005, "mean_absolute_difference_as_percent_of_the_mean_size": 0.7, "mean_absolute_difference_in_changes_between_members_as_percent_of_their_mean_size": 2.0}, "ωB97M-V against r²SCAN+rVV10": {"on_each_member's_sign": {"agree": 2, "disagree": 0}, "on_each_pair's_order": {"agree": 1, "disagree": 0}, "mean_difference": -0.04, "mean_absolute_difference_as_percent_of_the_mean_size": 5.8, "mean_absolute_difference_in_changes_between_members_as_percent_of_their_mean_size": 4.0}, "RPBE against r²SCAN+rVV10": {"on_each_member's_sign": {"agree": 1, "disagree": 1}, "on_each_pair's_order": {"agree": 1, "disagree": 0}, "mean_difference": 0.82, "mean_absolute_difference_as_percent_of_the_mean_size": 118.8, "mean_absolute_difference_in_changes_between_members_as_percent_of_their_mean_size": 40.0}}}]}